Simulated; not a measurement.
{"formula": "Na(C2H5O2N)(NO3)", "space_group": "Cc", "property": "lattice thermal conductivity", "of": {"temperature_K": 300}, "method": {"name": "the phonons' Boltzmann equation with three-phonon, four-phonon and isotope scattering, and wave-like tunnelling between branches, on forces from r²SCAN", "program": "The DFT code, phono3py 4.13 and FourPhonon 1.3, with our own scripts for the force constants", "known_error": "In our tests near 300 K, some in PBEsol, crystals that were too anharmonic for this method or had imaginary modes came out at 0.3 to 4 times the measured value."}, "notes": ["An element's sites are numbered in the order in which the structure lists them.", "Wavevectors q are in the reciprocal axes of the conventional cell.", "The remaining notes are on the crystal's structure and ground state.", "The gap in r²SCAN is typically 20 to 30% too narrow, by our tests."], "caution": "Some of these results are doubtful; see the notes after them.", "values": {"conductivity_W_per_m_K": null}, "structure": {"cell": {"a": 14.257, "b": 5.23, "c": 9.041, "beta": 119.05}, "sites": [["Na", "4a", 0, 0.2454, 0], ["C", "4a", 0.2216, 0.3073, 0.7894], ["C", "4a", 0.2416, 0.4084, 0.2853], ["O", "4a", 0.0083, 0.0333, 0.277], ["O", "4a", 0.1835, 0.2959, 0.1479], ["O", "4a", 0.3158, 0.3088, 0.4169], ["O", "4a", 0.4831, 0.2378, 0.9551], ["O", "4a", 0.4901, 0.0542, 0.7456], ["N", "4a", 0.2855, 0.1978, 0.9607], ["N", "4a", 0.4938, 0.2529, 0.8253], ["H", "4a", 0.1369, 0.271, 0.7438], ["H", "4a", 0.2436, 0.2099, 0.7039], ["H", "4a", 0.2473, 0.2233, 0.0324], ["H", "4a", 0.2989, 0.0034, 0.9513], ["H", "4a", 0.3584, 0.2875, 1.0208]], "relaxed_in": "r²SCAN", "starting_structure": "a measured one from the Crystallography Open Database"}, "ground_state": {"method": "r²SCAN", "program": "dft", "energy_above_hull_meV_per_atom": 343, "magnetic_order": "none"}, "notes_on_the_results": {"notes": ["The conductivity isn't settled, since at 300 K the calculated widths of its phonons are on average 73.3% of their frequencies, counting none as over 100%, and we trust this perturbation theory only up to 8%. Without four-phonon scattering, whose calculated rates are unsure once they are so high, the mean width would be 24.9%. The fitted force constants give no imaginary phonon.", "The solution itself came to 4.07 W/(m K), as a mean over directions. That and the figures below may be far off, and count as no values. In our tests, crystals that were too anharmonic mostly came out at 0.4 to 0.9 times their measured conductivities, but CuI at 4 times. The force constants were fitted to the forces in 142 randomly displaced supercells, with Born charges found by perturbation theory with r²SCAN.", "By direction, the solution came to 4.16 W/(m K) along a, 3.58 along b and 4.84 along c, and its principal values are 3.58, 3.77 and 4.86. The lowest lies along b.", "The heat capacity is 1.97 MJ/(m³ K). In displacements as large as classical thermal motion's, the cubic forces are 14% of the harmonic ones. The strongest bonds set that figure, which says little of a loosely held atom. Over all the modes, most of which carry little heat, the phonons' widths are on average 73.3% of their frequencies, and would be 24.9% without four-phonon scattering. Four-phonon collisions make 75% of the scattering of those that carry the heat.", "Half of the heat is carried by phonons below 286 cm⁻¹, and nine tenths below 343, in a spectrum that reaches 3425 and whose widest gap runs from 1669 to 2953. Half is carried by free paths of over 0.13 nm, in modes that hold 3.1% of the heat capacity. Half is carried by phonons that are faster than 1.8 km/s, and half by those that live longer than 0.08 ps. These medians follow whichever modes still carry the heat, so more scattering can raise them.", "By frequency, in steps of 100 cm⁻¹ from zero, the shares of the heat are 22, 11, 19, 40, 0, 2 and 2%, with 4% above 700. By branch, counted from the lowest at each wavevector, the first 6 carry 4, 4, 1, 4, 1 and 1%, and the other 84 together 86%.", "These are the 8 modes with the largest shares of the heat on this mesh of 210 wavevectors, each with its number of equivalent wavevectors, its frequency, speed and lifetime, and their joint share: branch 4 at q = (1/3, 0, 0), ×2, 36 cm⁻¹, 3.7 km/s, 0.10 ps, 1.8%; branch 1 at q = (1/3, 0, −1/5), ×2, 16 cm⁻¹, 1.9 km/s, 0.38 ps, 1.8%; branch 2 at q = (1/3, 0, −1/5), ×2, 18 cm⁻¹, 1.9 km/s, 0.28 ps, 1.4%; branch 32 at q = (1/3, 0, 0), ×2, 294 cm⁻¹, 4.9 km/s, 0.07 ps, 1.2%; branch 34 at q = (1/3, 3/7, −2/5), ×4, 315 cm⁻¹, 2.4 km/s, 0.14 ps, 1.1%; branch 34 at q = (0, 3/7, 1/5), ×4, 318 cm⁻¹, 2.8 km/s, 0.09 ps, 1.0%; branch 34 at q = (0, 2/7, 1/5), ×4, 342 cm⁻¹, 2.3 km/s, 0.13 ps, 1.0%; branch 34 at q = (0, 2/7, 2/5), ×4, 335 cm⁻¹, 2.1 km/s, 0.15 ps, 0.9%. The modes nearest Γ also stand for the longer waves that the mesh misses, so their shares, and those of the lowest frequencies, depend on the mesh. The four-phonon rates are sampled at random, so the lifetime and share of a mode that is scattered mostly that way can be far off.", "It would be 3% higher without four-phonon scattering, the same with one isotope of each element, and the same by relaxation times, which treat every collision as resisting the flow. Tunnelling between modes gives 100% of it, or 4.1 W/(m K), which is left out of the shares of the heat above. In grains of 100 nm, whose walls scatter every phonon, it is 4.07 W/(m K), or 100% as much. That includes 4.1 W/(m K) of tunnelling, which was calculated again with the walls' scattering added to the modes' widths. Of the heat in those grains, tunnelling aside, half is carried below 286 cm⁻¹ and nine tenths below 343, and the lowest three branches carry 8%. With tunnelling, the conductivity within such a grain is 4.16 W/(m K) along a, 3.58 along b and 4.84 along c. Tunnelling isn't calculated again for the mean values without four-phonon scattering and with one isotope of each element, but is held at 4.1 W/(m K).", "By the fitted force constants, the lowest optical mode at Γ is 31 cm⁻¹, with 89% of its kinetic energy on O (30% on O1 and 30% on O4); and the lowest mode of the waves that double the cell, at the zone-boundary point q = (1, 0, 0), is 18 cm⁻¹, with 88% of its kinetic energy on O (33% on O4 and 28% on O1). Under 40 cm⁻¹ the fit can be off by tens of cm⁻¹, and can hide a weak instability. A mode can be low because its atoms are heavy, so these shares needn't show which atom is held most loosely.", "At 300 K its phonons are strongly damped. Heat then also shifts their frequencies, which is left out, and can change the value by a third or more. The widths and the four-phonon share may be too high, and the conductivity too low, since the crystal has stiff bonds, with phonons up to 3425 cm⁻¹, and where such bonds swing, as in a molecular ion, this method can overstate four-phonon scattering. Hydrogen's zero-point motion is large, and its effect on the force constants is left out. In our test, r²SCAN gave LiH 1.5 times its measured conductivity, and NaH 3 times a pressed pellet's.", "In its harmonic spectrum, by frozen waves, a mode at Γ or on the zone's boundary is too soft, beside the calculation's noise, to be sure of its frequency or that it's real."]}, "run_times": {"this_property": ["Drawing of randomly displaced supercells: 8 s on 4 vCPUs (AMD EPYC).", "r²SCAN single point, 146 runs: from 4 s (90 atoms, 4 k-points) to 18 s (150 atoms, 2×2×2 k-mesh) on 16 vCPUs (AMD EPYC), summing to 25 min.", "r²SCAN DFPT permittivity and Born charges with their ground state (30 atoms, 36 k-points, further k-points of its own for the field's response): 13 s on 16 vCPUs (AMD EPYC).", "phono3py and FourPhonon, phonon Boltzmann transport with three-phonon scattering and randomly sampled four-phonon processes, after a fit of force constants to given forces (30 atoms, 210 three-phonon q-points): 23 min on 32 vCPUs (AMD EPYC).", "Together these used 19 vCPU-hours."]}}